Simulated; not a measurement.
{"fragment": "Co(CO)4", "formula": "CoC4O4", "covered_by": "CH3*, 6 in the cell, or 5.1 a nm²", "face": "CoSi(100)", "about": "Part of a network of reactions for the thermal atomic layer deposition of CoSi on itself. The slab was cut from the crystal at rev-vdW-DF2's lattice (a = 4.419 Å), and is 7.5 Å thick, with its lowest 50% of atoms held and Co and Si outermost. In rev-vdW-DF2 it had the lowest surface energy, by only 1 to 3%, of 29 endings of 6 low-index faces that aren't polar, each in its smallest cell, at chemical potentials midway between those of the film's equilibria with its two neighbouring solids. In rev-vdW-DF2's tests of this slab with Cl, CO and an adatom, a finer k-mesh than the energies' moved an energy of adsorption by up to 0.008 eV (0.5%), a wider cell (where the site was the same) by 0.005 eV (0.3%), and more held layers by 0.01 eV (0.7%), where the percentages are of those energies' mean size. The clean slab has no moment in rev-vdW-DF2, but r²SCAN+rVV10 has a magnetic state that is 20 meV an atom lower, which isn't used.", "method": "Plane-wave PAW DFT in our DFT code. rev-vdW-DF2 made the structures and vibrations, from starts that learned potentials proposed, and r²SCAN+rVV10, optB88-vdW and RPBE are single points on those structures. optB88-vdW is close kin to rev-vdW-DF2, so their agreement shows little. RPBE has no dispersion, so it binds large fragments too weakly, to the slab and to each other. A star marks what is adsorbed. Energies are electronic, with no zero-point energy unless they say so. PET-MAD ran with D3 dispersion. The slab is Co48Si48, with its lowest 48 atoms held, in a cell of 1.17 nm² by 27.5 Å, with a dipole correction. Its k-mesh is 2×2 shifted for structures and 3×3 for energies, which are extrapolated from a Gaussian smearing of 0.2 eV. Each energy had a search for lower electronic states. rev-vdW-DF2's also tested for a magnet, and the other methods have spin only where it found one. In a bond or a structure the slab's atoms are marked (s) and the layer's (l), and z is from the slab's highest atom under the layer alone. Atoms count as bonded within 1.22 times the sum of their covalent radii plus 0.1 Å, and hollows of different stacking aren't told apart. Wavenumbers are with the slab held still, so by the reduced mass the stretch of a bond to one of its atoms is too low, by up to about half where that atom is much the lighter. The layer is held still too, so the stretch of a heavy atom's bond to one of its light atoms can be several times too low. The layer's copies are spectators, and whatever the equation names is added to them. Every structure has that same count, which stay whole on the slab but are arranged anew, and its energy is taken against the layer alone, as its own search arranged it, which needn't be the lowest way. What is added can squeeze the spectators into the rest of a small cell, which can cost more than on a wide face at this coverage. Only a metal atom that is added, bare or in a complex, may bond to spectators, and not if one of its ligands is their like. Any other bond to one counts as another species, and so as another step. Whether such a layer would form, or last at a process's temperature, isn't tested here.", "the_layer_alone_in_rev-vdW-DF2": {"copies_by_their_bonds": {"C to 1 Co and 1 Si; H to 1 Co": 6}}, "known_errors": ["Against 9 binding energies of H, O and small molecules on Ru, Rh and Ir, derived from measurements, the mean absolute error was 0.33 eV (29% of the mean size) in rev-vdW-DF2, 0.49 (43%) in r²SCAN+rVV10, 0.33 (29%) in optB88-vdW and 0.29 (25%) in RPBE. In rev-vdW-DF2, all of them were too strong. RPBE's error is mostly that of NH₃ and two alkanes, which it binds too weakly or not at all. In rev-vdW-DF2, 7 differences between them of over 0.2 eV (0.61 on average) were 25% off, and 100% had the right sign. So rev-vdW-DF2 missed our pass mark (0.2 eV and 25%, with differences under 50% off and 85% right in sign). Trends between faces are barely tested. No measured case had a halogen, a precursor or a large ligand, or was on Mo or a compound.", "In all 26 whole reactions that were checked against tabulated enthalpies (of metal halides, carbonyls and RuO₄), all four methods put the way from the gaseous precursor to the film too far uphill, by a mean 1.6 to 1.9 eV a molecule (47% to 57% of the mean size). Their spread doesn't show this error, and how it's shared among the steps is unknown.", "That check is of clean faces. Among spectators only two values were checked, water's binding among O on Ru and CO's barrier to burning among O on Rh (with 0.44 of a layer, against the measured 0.5), and the mean absolute error was 0.18 eV (20% of the mean size) in rev-vdW-DF2, 0.33 (37%) in r²SCAN+rVV10, 0.18 (21%) in optB88-vdW and 0.27 (30%) in RPBE. These are too few for a pass.", "A lower arrangement may exist. A fragment that is no step's reactant has seldom had such a start.", "Of 161 random states and tops on covered faces, a search twice as long from another seed found one lower by over 0.1 eV for 29 (18%), by 1.12 eV at most, and only a higher one for 25. It found one for 1 of the 2 that had none.", "In 14 random cases with no spin in the narrower cells, VASP's r²SCAN+rVV10 gave the saddles' heights over their two ends within 0.008 eV of this program's on average (1.0% of their mean size), and 0.04 eV at worst."], "search": "The learned potential PET-MAD relaxed 56 starts, and then 32 changes to the lowest. The starts brought the free molecule down onto the layer or into a hole in it, or took its poses from the clean face, so a lower form may lie behind a barrier. Some were set aside, as it broke up (8 starts). Another learned potential relaxed the lowest again. DFT relaxed 6 of the proposed structures.", "reaction": "Co(CO)4(g) → Co(CO)4*", "its_energy_eV": {"covered": {"rev-vdW-DF2": -2.27, "r²SCAN+rVV10": -2.16, "optB88-vdW": -2.46, "RPBE": -0.43, "range": "2.03 eV, 111% of their mean size (0.30 eV without RPBE)", "signs": "agree"}}, "entrance": "PET-MAD pressed the molecule through the layer onto the slab and lifted it off in several ways, and DFT relaxed only the highest point of the lowest one or two, with the height of its centre held and springs that keep its bonds from stretching far, which can raise it. A point whose layer then moved by over 0.8 Å is passed over, so the easiest way in may be lower. It lay 4.6 Å from the slab, and at -0.20 eV against the free molecule in rev-vdW-DF2. So no clear barrier over the gas was seen, but the potential may hide one further in. The layer moved by up to 0.3 Å in that relaxation, so a point further in may lie higher.", "in_rev-vdW-DF2": {"bonded": "Co to 1 Co and 1 Si; C to 1 Co", "bonds_to_the_slab_Å": {"Co1–Si(s)": [2.37], "Co1–Co(s)": [2.6], "C2–Co(s)": [1.81]}, "own_bonds_Å": {"Co1–C2": 2.06, "C2–O3": 1.18, "Co1–C4": 1.79, "C4–O5": 1.16, "Co1–C6": 1.75, "C6–O7": 1.16, "Co1–C8": 1.79, "C8–O9": 1.15}, "bader_charge_e": -0.61, "bader_charges_e": {"Co1": 0.46, "C2": 0.73, "O3": -1.13, "C4": 0.91, "O5": -1.13, "C6": 0.87, "O7": -1.14, "C8": 0.93, "O9": -1.13}, "work_function_eV": {"the_layer_alone": 3.96, "with_it": 5.04}, "wavenumbers_cm-1": "37 56 57 72 78 98 107 122 152 170 234 337 361 386 404 451 452 476 509 516 539 554 570 1783 1944 1963 2004", "to_the_nearest_spectators_Å": ["O3–H(l) 2.27", "O3–H(l) 2.34", "O7–H(l) 2.43"], "structure_Å": "Co1 0.00 0.00 2.15; C2 -0.09 2.00 1.68; O3 0.00 2.93 2.41; C4 -1.56 0.25 2.99; O5 -2.57 0.33 3.54; C6 0.04 -1.73 2.40; O7 0.10 -2.84 2.74; C8 1.55 0.39 2.94; O9 2.57 0.61 3.44; Si(s) 0.69 -0.76 0.01; Co(s) -0.28 1.42 -0.02; H(l) -2.23 3.34 2.34; H(l) 2.12 3.91 2.40; H(l) -2.28 -3.15 2.37"}, "notes": ["On the clean face it relaxed to Co(CO)2* + 2 CO*."], "doubts": ["Some of these results are doubtful; see the notes after them."], "notes_on_the_results": {"doubts": ["Co(CO)4* has a pose 0.96 eV lower in rev-vdW-DF2 that counts as broken, though its Co–C distance is only 2.57 Å, so its energy depends on where a bond is taken to end.", "In rev-vdW-DF2 2 of 6 starts of Co(CO)4* didn't stay as they were. The lowest of those became Co(CO)2* + 2 CO*, 1.25 eV below the given state, which may be short-lived.", "On PET-MAD 8 of 56 starts of Co(CO)4* broke up, so it may split where it reaches the slab, as most of those starts put it in a ready hole in the layer. Its state is only the lowest that stayed whole."]}, "run_times": ["a search for a fragment's layers with the learned potential PET-MAD (168 atoms): 8,293 s on 16 vCPUs (AMD EPYC).", "anneals by molecular dynamics, and relaxations with a learned potential, and not DFT (120 atoms): 136 s on one shared H100.", "relaxations with a learned potential, and not DFT, 2 runs (120 to 129 atoms): 1 to 3 s each on one shared H100.", "rev-vdW-DF2 relaxation of a slab in our DFT code, 10 runs (120 to 129 atoms): 82 to 1,125 s each on 16 vCPUs (AMD EPYC, Intel Xeon).", "rev-vdW-DF2 single point on a slab in our DFT code, with a search for lower electronic states, 8 runs (120 to 129 atoms): 33 to 1,771 s each on 16 vCPUs (AMD EPYC, Intel Xeon).", "a search for a fragment's poses with the learned potential PET-MAD (105 atoms): 2,610 s on 16 vCPUs (AMD EPYC).", "a search for a fragment's poses among spectators with the learned potential PET-MAD (129 atoms): 2,611 s on 16 vCPUs (Intel Xeon).", "r²SCAN+rVV10 single point on a slab in our DFT code, with a search for lower electronic states, 4 runs (120 to 129 atoms): 196 to 454 s each on 16 vCPUs (AMD EPYC, Intel Xeon).", "optB88-vdW single point on a slab in our DFT code, with a search for lower electronic states, 3 runs (120 to 129 atoms): 49 to 188 s each on 16 vCPUs (AMD EPYC, Intel Xeon).", "RPBE single point on a slab in our DFT code, with a search for lower electronic states, 3 runs (120 to 129 atoms): 37 to 157 s each on 16 vCPUs (AMD EPYC, Intel Xeon).", "rev-vdW-DF2 force constants of an adsorbate by finite differences in our DFT code, 2 runs (129 atoms): 685 to 804 s each on 16 vCPUs (AMD EPYC, Intel Xeon).", "rev-vdW-DF2 relaxation with a molecule's height held in our DFT code, with the learned potential PET-MAD choosing the steps (129 atoms): 799 s on 16 vCPUs (AMD EPYC).", "rev-vdW-DF2 single point on a slab in our DFT code, with a search for lower electronic states (129 atoms): 231 s on 32 vCPUs (AMD EPYC).", "optB88-vdW single point on a slab in our DFT code, with a search for lower electronic states (129 atoms): 256 s on 32 vCPUs (AMD EPYC).", "RPBE single point on a slab in our DFT code, with a search for lower electronic states (129 atoms): 700 s on 32 vCPUs (Intel Xeon)."]}